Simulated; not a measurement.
{"formula": "UNbB4", "space_group": "P6/mmm", "property": "magnetic ground state among collinear orders", "method": {"name": "r²SCAN", "program": "dft", "known_error": "On compounds of Ce, Yb and the actinides in our tests, it told rightly whether a magnet has a net moment or is an antiferromagnet in 29 of 41, and gave moments to 30 of 43 that have no magnetic order. Its competing phases and elements may have used any of our builds. Put on one zero, their energies agreed within 0.13 meV per atom in nine of ten, but about one magnetic run in fifty ended in another state."}, "notes": ["The moments are spins alone, and a site's is that within a sphere whose radius is about 0.4 of its atom's shortest bond.", "The values with spin–orbit coupling rest on a further run, with no atom moved and the spins started along c. All the others leave it out. A small change in an actinide's spin doesn't show that the coupling matters little.", "A partly filled 5f shell has several states in r²SCAN, and a calculation can end in one that is up to 0.1 eV per atom above the lowest, with another gap and another ranking of the magnetic orders. In our tests, r²SCAN's volumes for metals with moments on uranium ran from 4% too small to 7% too large.", "The moments on uranium are the spins alone, without the orbital moment, which opposes the spin and is usually as large or larger. The real moments on uranium, and their order, may be quite different, and in many such metals they vanish.", "DFT can miss strong correlation in the 5f bands of uranium, so the real states at the Fermi level may be quite different.", "r²SCAN can give a metal moments that are too large, or that the real one lacks, and can choose the wrong order."], "caution": "Some of these results are doubtful; see the notes after them.", "structure": {"cell": {"a": 3.088, "c": 7.389}, "sites": [["U", "1a", 0, 0, 0], ["Nb", "1b", 0, 0, 0.5], ["B", "4h", "1/3", "2/3", 0.2727]], "relaxed_in": "r²SCAN", "starting_structure": "a calculated one, made by putting other elements into a structure from the Materials Project or the Crystallography Open Database and relaxing it with the learned potential PET-OMat"}, "values": {"magnetic_order": "antiferromagnetic", "kind_of_order_is_decided_in_this_method": false, "net_moment_μB_per_formula_unit": 0.0, "site_moments_μB": {"U": [0.96, -0.96]}, "with_spin_orbit": {"sizes_of_spin_moments_μB": {"U": 0.85}}, "without_it_on_the_same_k_points": {"sizes_of_spin_moments_μB": {"U": 0.92}}, "list_of_orders": [{"order": "the ground state's order (spins opposed in none of the U–U pairs at 3.09 Å and all at 7.39 Å)", "energy_meV_per_magnetic_atom": -4.8}, {"order": "spins opposed in none of the U–U pairs at 3.09 Å and half at 7.39 Å", "energy_meV_per_magnetic_atom": -2.9}, {"order": "parallel spins", "energy_meV_per_magnetic_atom": 0}, {"order": "spins opposed in 1/3 of the U–U pairs at 3.09 Å and none at 7.39 Å", "energy_meV_per_magnetic_atom": 14.8}]}, "ground_state": {"method": "r²SCAN", "program": "dft", "energy_above_hull_meV_per_atom": 0}, "notes_on_the_results": {"notes": ["By their coarse meshes of k-points, the list's energies can be several meV off.", "The magnetic order is undecided, since the lowest states are too close to rank with confidence. One of them has a net moment of 1.1 μB per formula unit, and the values are for another. Spins are parallel out to 6.18 Å, and opposed in all of the U–U pairs at 7.39 Å and in all at 8.01 Å. The spins form alternating (001) layers, 7.4 Å apart.", "This is the lowest state found from nine collinear starts. The list's distances and energies, per U, are from rougher runs with fewer k-points, on the structure relaxed from parallel spins. With the full k-points, and relaxed only where that promised a gain, this state lies 1.8 meV per U below parallel spins. Relaxing this order promised next to no gain, so its structure is the one to which the parallel start relaxed. The list leaves out further states, from +17.3 up."]}}